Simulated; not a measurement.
{"formula": "Zr6In2ON", "space_group": "I4/mmm", "property": "orbital make-up of the electronic states", "method": {"name": "r²SCAN, with Löwdin's projections of the states", "program": "our DFT code", "known_error": "In our tests on 61 crystals, our DFT code and VASP agreed within 0.05 eV on a centre and 1 point on a share nine times in ten, but another choice of orbitals often changes a share by 10 to 60% of itself, and typically moves a centre by 0.1 eV, or by 0.3 for an early metal's d and 0.7 for a metal's p."}, "notes": ["Our DFT code projects the states on free atoms' orbitals, made orthogonal by Löwdin's method, and our own script averages over energy, so counts and shares are approximate.", "A shell's centre is the mean energy of the middle 80% of its filled states, over all its element's atoms, and its marks are the means around their 10% and 90% points. Its count includes its share of the bonds, so a formally empty shell has one too.", "What a shell has below the lowest energy that is counted, as in the 2s bands of N, O and F, is left out, so its count can be short.", "Energies are from the Fermi level, and states are counted down to −12 eV, or −17 for In 5s. A shell may have gaps between its marks, so its centre is a mean and needn't be a level. Weight in a distant band can pull a mark far out, and the centre too.", "Densities of states are of both spins, and are converged to about 5%, except beside narrow peaks and in dips. Those at the Fermi level are averaged over about 0.1 eV, so beside a steep edge they take in its tail.", "The rest of the states lies in shells that aren't named, such as most elements' outer s, or in no orbital, as between the atoms. Most metals' empty p shells aren't projected on, so their neighbours' counts and shares take in part of that weight.", "These states are calculated without spin–orbit coupling, which would split In 5p."], "values": {"filled_shells": {"Zr 4d": {"electrons_per_atom": 2.9, "centre_eV": -2.14, "lower_mark_eV": -6.3, "upper_mark_eV": -0.3}, "In 5s": {"electrons_per_atom": 1.1, "centre_eV": -6.57, "lower_mark_eV": -7.5, "upper_mark_eV": -5.1}, "In 5p": {"electrons_per_atom": 2.4, "centre_eV": -2.61, "lower_mark_eV": -4.1, "upper_mark_eV": -1.6}, "O 2p": {"electrons_per_atom": 4.8, "centre_eV": -7.41, "lower_mark_eV": -7.8, "upper_mark_eV": -5.4}, "N 2p": {"electrons_per_atom": 4.0, "centre_eV": -5.19, "lower_mark_eV": -6.2, "upper_mark_eV": -4.3}}, "states_at_the_fermi_level_per_eV_per_atom": 0.84, "mean_states_per_eV_per_atom_in_ranges_from_the_fermi_level": {"−1.5 to 0 eV": 0.53, "−0.3 to 0 eV": 0.71, "0 to 0.3 eV": 0.88, "0 to 1.5 eV": 0.76}, "shares_at_the_fermi_level_percent": {"Zr 4d": 82, "In 5p": 8, "O 2p": 2, "N 2p": 1, "In 5s": 1, "the rest": 5}, "states_at_the_fermi_level_per_eV_per_atom_of_its_element": {"Zr 4d": 1.14, "In 5s": 0.042, "In 5p": 0.35, "O 2p": 0.19, "N 2p": 0.12}}, "structure": {"cell": {"a": 6.22, "c": 9.484}, "sites": [["Zr", "4e", 0, 0, 0.2519], ["Zr", "8h", 0.2515, 0.2515, 0], ["In", "4d", 0, 0.5, 0.25], ["O", "2a", 0, 0, 0], ["N", "2b", 0, 0, 0.5]], "relaxed_in": "r²SCAN", "starting_structure": "a calculated one from the Alexandria database"}, "ground_state": {"method": "r²SCAN", "program": "our DFT code", "energy_above_hull_meV_per_atom": 101, "magnetic_order": "none"}, "notes_on_the_results": {"notes": ["Within 1.5 eV of the Fermi level the density of states, per eV and atom and averaged over about 0.1 eV, is highest (1.01) at +0.50 eV. It stays above half of that from −0.72 to +1.18 eV. Within 1.5 eV of the Fermi level it is lowest (0.33) at −0.90 eV."]}, "run_times": {"this_property": ["Our DFT code, r²SCAN single point with density of states (10 atoms, 8×8×8 k-mesh, 14×14×14 k-mesh for the density of states): 22 s on 16 vCPUs (AMD EPYC)."]}}